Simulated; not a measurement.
{"formula": "Rb2MgNpS4", "space_group": "P2/m", "property": "refractive index and optical absorption", "method": {"name": "r²SCAN+rVV10 by independent particles, moved to HSE06's gap, without excitons, local fields, phonons or spin–orbit coupling", "program": "dft", "known_error": "We have no test on magnets, and in our tests on 54 other crystals with direct gaps over 1.2 eV, it missed the refractive index measured below the gap by 3% on average."}, "notes": ["In a magnet one shift for all transitions is crude, and those within an ion's own shell, which colour many such crystals, are missing. With Np, spin–orbit coupling could lower the edge by anything from almost nothing to about 1.2 eV, and no value from this spectrum is corrected for that. If p, d or f levels of Np form a band edge, spin–orbit coupling mixes them, which can brighten a weak or forbidden transition, though not one that parity forbids, and can shrink the spread between polarisations. r²SCAN+rVV10 misplaces the f levels of Np, so the transitions from or to them are unreliable.", "Spin–orbit coupling, which is left out, splits a partly filled f shell, and may change the gap and this spectrum markedly.", "The onsets share the error of HSE06's gap. We have no test on such magnets, and in our tests on four magnetic dioxides of actinides HSE06 missed the measured gap by 0.3 eV on average.", "The remaining notes are on the crystal's structure and ground state.", "A partly filled 5f shell has several states in r²SCAN, and a calculation can end in one that is up to 0.1 eV per atom above the lowest, with another gap and another ranking of the magnetic orders.", "The ground state's moments on neptunium are the spins alone, without the orbital moments that spin–orbit coupling brings. The real moments on neptunium, and their order, may be quite different, or they may vanish.", "r²SCAN puts the filled 5f levels of neptunium too high and the empty ones too low, so the real gap may be much wider than r²SCAN's.", "With spin–orbit coupling a gap in r²SCAN+rVV10 is usually too narrow, so it needn't be nearer the real one than the gap without.", "r²SCAN+rVV10 can choose the wrong magnetic order, or give one to a crystal that really has none."], "values": {"refractive_index_at_long_wavelengths": 2.14, "electronic_permittivity": 4.56, "refractive_index_at_589_nm": 2.23, "refractive_index_at_589_nm_by_polarisation": {"at 34° from c": 2.13, "along b": 2.25, "at 17° from a": 2.31}, "birefringence_at_long_wavelengths": 0.14, "birefringence_at_589_nm": 0.178, "abbe_number": 15, "onset_of_direct_absorption_at_1_per_μm_eV": 3.0, "onset_above_band_gap_eV": 0.26, "onset_of_direct_absorption_at_10_per_μm_eV": 3.65, "direct_absorption_at_589_nm_per_μm": 0, "efficiency_of_an_ideal_solar_cell_0.5_μm_thick_by_direct_absorption_percent": 3.8}, "structure": {"cell": {"a": 6.757, "b": 4.035, "c": 7.935, "beta": 107.02}, "sites": [["Rb", "1a", 0, 0, 0], ["Rb", "1e", 0.5, 0.5, 0], ["Mg", "1f", 0, 0.5, 0.5], ["Np", "1g", 0.5, 0, 0.5], ["S", "2m", 0.2291, 0, 0.6854], ["S", "2n", 0.2658, 0.5, 0.3074]], "relaxed_in": "r²SCAN+rVV10", "starting_structure": "a calculated one from the Alexandria database"}, "ground_state": {"method": "r²SCAN+rVV10", "program": "dft", "energy_above_hull_meV_per_atom": 22, "magnetic_order": "antiferromagnetic"}, "notes_on_the_results": {"notes": ["Every transition is moved up by 1.32 eV, which makes the least direct gap 2.84 eV, as in HSE06. The band gap in HSE06 is 2.74 eV, and without phonons nothing is absorbed between the two.", "The transition across r²SCAN+rVV10's least direct gap is forbidden or nearly so: its Kane energy 2|p|²/m is under 0.01 eV. The first transition at that point whose mean Kane energy is 1 eV or more lies 2.67 eV higher.", "Some polarisation reaches 1 per μm at 2.89 eV, and at 3.56 eV all of them do, a spread of 0.67 eV. The first polarisation lies at 20° from a and the last at 33° from c, 86° apart. In between, the strongest absorption falls back to 0.25 per μm, at 3.42 eV.", "Up to 10 eV, the mean ε₂, smoothed by 0.1 eV, has peaks of 2.3 at 3.9 eV, 4.7 at 6.1 eV and 6.2 at 9.3 eV.", "Sunlight (AM1.5G) offers 3.7 mA/cm² above the band gap of 2.74 eV, of which a film 500 nm thick on a mirror, with no reflection at its front, absorbs 1.7 by direct transitions. With only the radiative loss of a perfect absorber with that gap, a film's efficiency would be 3.8%."]}, "run_times": {"this_property": ["HSE06 single point with band energies, 2 runs (16 atoms, 24 k-points, bands at 6 k-points, spin-polarised): 8.7 to 11 min each on 16 vCPUs (Intel Xeon).", "PBEsol+U single point, 2 runs (16 atoms, 9 k-points, spin-polarised): 9 to 17 s each on 4 vCPUs (Intel Xeon).", "PBEsol+U search for the lowest filling of the orbitals (16 atoms, 9 k-points, spin-polarised, light settings): 2.8 min on 4 vCPUs (Intel Xeon).", "r²SCAN+rVV10 single point with independent-particle optics, 2 runs (16 atoms, 120 k-points, spin-polarised): 2.1 min (1 k-point for the optics, 53 empty bands) and 15 min (99 empty bands, k·p interpolation between the k-points) on 16 vCPUs (Intel Xeon).", "Together these used 10 vCPU-hours."]}}